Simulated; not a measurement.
{"material": "amorphous Y₀.₉Be₀.₁O₁.₄₅ on GaN", "family": "amorphous insulators on GaN and silicon carbide", "design": {"channel": "GaN", "host": "Y", "guest": "Be", "share": 0.1, "nitrogen": 0}, "what": "one periodic stack of partly crystallised Y₀.₉Be₀.₁O₁.₄₅ and GaN(0001), with two interfaces", "formula": "Be4Ga120Y38H18N120O70", "method": "Quenched from the melt with the learned potential PET-MAD, and partly relaxed in r²SCAN with the channel's inner planes held. The barriers use this stack's line-up, HSE06 edges for the channel, and dielectric-dependent PBE0 edges for the vibrating glass. The channel is two mirrored halves, whose backs are capped with hydrogen and face each other across a gap.", "check_against_measurements": {"summary": "Barriers for holes were compared with 18 photoemission values from three groups, mostly of simple oxides on GaN. A change of insulator within one group's values was 0.63 eV off, against 1.03 eV for predicting no change, but among the metal oxides alone it was hardly better than predicting no change. Barriers for electrons failed the same check (1.6 eV off, no better than no change), and oxynitrides, the interface's own dipole and the other properties are unchecked.", "properties": {"barrier for holes": {"bar": "missed, with an error in a change of 0.63 eV, where 0.5 was allowed and predicting no change gives 1.03", "least_change_taken_as_resolved": "0.65 eV"}}, "failed": {"barrier for electrons": "an error in a change of 1.63 eV, against a bar of 0.50 and 1.60 for predicting no change"}}, "known_limit": "Against 12 measured cases on GaN and SiC, ten of this method's conduction edges were within about 0.8 eV, as often high as low. MgO's was about 3 eV too low, and that of an oxide of Al and Ti 1.5 eV too high. So a change in the barrier for electrons between insulators was no better than predicting none.", "caveats": ["By our own rule, a cell is partly crystallised if its cations' strongest Bragg peak is over half a perfect crystal's. Glassy ones have 0.15 to 0.4 of it, and some lie between.", "The hybrid's gaps of these glasses can miss those of real films by about 2 eV either way. Silica's is 9.9 eV against a measured 8.9 (Afanas'ev and Stesmans, 2000), and MgO's barriers on GaN are 2.3 eV for holes and 0.1 for electrons, against a measured 1.2 and 2.8 (Supardan and colleagues, 2019)."], "quench_ps": 13.8, "partly_crystallised": true, "strongest_bragg_peak_of_the_cations": 0.599, "barriers_ev": {"electrons": 1.079, "holes": 1.485}, "r2scan_gap_at_one_k_point_ev": 2.284, "largest_force_left_ev_angstrom": 0.1, "structure_from_learned_potential": {"lattice_angstrom": [[9.567, 5.524, 0.0], [-9.567, 5.524, 0.0], [0.0, 0.0, 45.459]], "sites_fractional": [["Ga", 0.001, 0.5015, 0.6162], ["Ga", 0.1661, 0.8366, 0.6158], ["Ga", 0.9937, 0.9948, 0.617], ["Ga", 0.1679, 0.3395, 0.617], ["Ga", 0.3352, 0.6714, 0.6157], ["Ga", 0.3306, 0.1664, 0.6184], ["Ga", 0.4978, 0.5008, 0.6187], ["Ga", 0.6671, 0.8356, 0.6172], ["Ga", 0.5014, 0.0025, 0.6168], ["Ga", 0.6657, 0.3308, 0.6182], ["Ga", 0.8315, 0.6634, 0.6186], ["Ga", 0.8416, 0.1726, 0.6172], ["N", 0.167, 0.67, 0.6021], ["N", 0.3336, 0.0024, 0.6032], ["N", 0.1634, 0.1666, 0.6042], ["N", 0.3358, 0.504, 0.6029], ["N", 0.5013, 0.836, 0.6027], ["N", 0.4983, 0.3338, 0.6043], ["N", 0.6658, 0.6663, 0.6041], ["N", 0.8326, 0.0008, 0.6026], ["N", 0.6699, 0.1679, 0.6032], ["N", 0.8319, 0.4985, 0.6035], ["N", 0.997, 0.8302, 0.603], ["N", 0.0036, 0.3386, 0.6022], ["Ga", 0.1666, 0.6669, 0.5596], ["Ga", 0.3336, 0.0006, 0.5601], ["Ga", 0.1663, 0.1666, 0.5607], ["Ga", 0.334, 0.5004, 0.5601], ["Ga", 0.5005, 0.8339, 0.5599], ["Ga", 0.4999, 0.3335, 0.5609], ["Ga", 0.6665, 0.6664, 0.5608], ["Ga", 0.8332, 0.0002, 0.5601], ["Ga", 0.6675, 0.1672, 0.5604], ["Ga", 0.8329, 0.4998, 0.5605], ["Ga", 0.9992, 0.8326, 0.5601], ["Ga", 0.0004, 0.3339, 0.5597], ["N", 0.0, 0.5, 0.546], ["N", 0.1667, 0.8333, 0.546], ["N", 0.0, 0.0, 0.546], ["N", 0.1667, 0.3333, 0.546], ["N", 0.3333, 0.6667, 0.546], ["N", 0.3333, 0.1667, 0.546], ["N", 0.5, 0.5, 0.546], ["N", 0.6667, 0.8333, 0.546], ["N", 0.5, 0.0, 0.546], ["N", 0.6667, 0.3333, 0.546], ["N", 0.8333, 0.6667, 0.546], ["N", 0.8333, 0.1667, 0.546], ["Ga", 0.0, 0.5, 0.5029], ["Ga", 0.1667, 0.8333, 0.5029], ["Ga", 0.0, 0.0, 0.5029], ["Ga", 0.1667, 0.3333, 0.5029], ["Ga", 0.3333, 0.6667, 0.5029], ["Ga", 0.3333, 0.1667, 0.5029], ["Ga", 0.5, 0.5, 0.5029], ["Ga", 0.6667, 0.8333, 0.5029], ["Ga", 0.5, 0.0, 0.5029], ["Ga", 0.6667, 0.3333, 0.5029], ["Ga", 0.8333, 0.6667, 0.5029], ["Ga", 0.8333, 0.1667, 0.5029], ["N", 0.1667, 0.6667, 0.4889], ["N", 0.3333, 1.0, 0.4889], ["N", 0.1667, 0.1667, 0.4889], ["N", 0.3333, 0.5, 0.4889], ["N", 0.5, 0.8333, 0.4889], ["N", 0.5, 0.3333, 0.4889], ["N", 0.6667, 0.6667, 0.4889], ["N", 0.8333, 1.0, 0.4889], ["N", 0.6667, 0.1667, 0.4889], ["N", 0.8333, 0.5, 0.4889], ["N", 0.0, 0.8333, 0.4889], ["N", 1.0, 0.3333, 0.4889], ["Ga", 0.1667, 0.6667, 0.4458], ["Ga", 0.3333, 1.0, 0.4458], ["Ga", 0.1667, 0.1667, 0.4458], ["Ga", 0.3333, 0.5, 0.4458], ["Ga", 0.5, 0.8333, 0.4458], ["Ga", 0.5, 0.3333, 0.4458], ["Ga", 0.6667, 0.6667, 0.4458], ["Ga", 0.8333, 1.0, 0.4458], ["Ga", 0.6667, 0.1667, 0.4458], ["Ga", 0.8333, 0.5, 0.4458], ["Ga", 0.0, 0.8333, 0.4458], ["Ga", 1.0, 0.3333, 0.4458], ["N", 0.0, 0.5, 0.4317], ["N", 0.1667, 0.8333, 0.4317], ["N", 0.0, 0.0, 0.4317], ["N", 0.1667, 0.3333, 0.4317], ["N", 0.3333, 0.6667, 0.4317], ["N", 0.3333, 0.1667, 0.4317], ["N", 0.5, 0.5, 0.4317], ["N", 0.6667, 0.8333, 0.4317], ["N", 0.5, 0.0, 0.4317], ["N", 0.6667, 0.3333, 0.4317], ["N", 0.8333, 0.6667, 0.4317], ["N", 0.8333, 0.1667, 0.4317], ["Ga", 0.0, 0.5, 0.3887], ["Ga", 0.1667, 0.8333, 0.3887], ["Ga", 0.0, 0.0, 0.3887], ["Ga", 0.1667, 0.3333, 0.3887], ["Ga", 0.3333, 0.6667, 0.3887], ["Ga", 0.3333, 0.1667, 0.3887], ["Ga", 0.5, 0.5, 0.3887], ["Ga", 0.6667, 0.8333, 0.3887], ["Ga", 0.5, 0.0, 0.3887], ["Ga", 0.6667, 0.3333, 0.3887], ["Ga", 0.8333, 0.6667, 0.3887], ["Ga", 0.8333, 0.1667, 0.3887], ["N", 0.1667, 0.6667, 0.3746], ["N", 0.3333, 1.0, 0.3746], ["N", 0.1667, 0.1667, 0.3746], ["N", 0.3333, 0.5, 0.3746], ["N", 0.5, 0.8333, 0.3746], ["N", 0.5, 0.3333, 0.3746], ["N", 0.6667, 0.6667, 0.3746], ["N", 0.8333, 1.0, 0.3746], ["N", 0.6667, 0.1667, 0.3746], ["N", 0.8333, 0.5, 0.3746], ["N", 0.0, 0.8333, 0.3746], ["N", 1.0, 0.3333, 0.3746], ["H", 0.3333, 1.0, 0.3522], ["H", 0.1667, 0.1667, 0.3522], ["H", 0.3333, 0.5, 0.3522], ["H", 0.5, 0.8333, 0.3522], ["H", 0.6667, 0.6667, 0.3522], ["H", 0.6667, 0.1667, 0.3522], ["H", 0.8333, 0.5, 0.3522], ["H", 0.0, 0.8333, 0.3522], ["H", 1.0, 0.3333, 0.3522], ["Ga", 0.0054, 0.4996, 0.9985], ["Ga", 0.1691, 0.8312, 0.0], ["Ga", 0.998, 0.9994, 0.0004], ["Ga", 0.167, 0.3326, 0.004], ["Ga", 0.3361, 0.663, 0.003], ["Ga", 0.3313, 0.1625, 0.0027], ["Ga", 0.4935, 0.4926, 0.9985], ["Ga", 0.6631, 0.8342, 0.9985], ["Ga", 0.5004, 0.0072, 0.9993], ["Ga", 0.6768, 0.3373, 0.0017], ["Ga", 0.8339, 0.6657, 0.9989], ["Ga", 0.83, 0.1629, 0.9976], ["N", 0.1677, 0.6643, 0.0146], ["N", 0.3322, 0.9976, 0.015], ["N", 0.1647, 0.1636, 0.0159], ["N", 0.3351, 0.4953, 0.0165], ["N", 0.5001, 0.838, 0.0137], ["N", 0.5026, 0.3318, 0.0136], ["N", 0.663, 0.6637, 0.0119], ["N", 0.831, 0.9976, 0.0134], ["N", 0.6702, 0.1677, 0.0147], ["N", 0.8419, 0.5056, 0.0143], ["N", 0.9999, 0.8328, 0.0133], ["N", 0.9968, 0.3297, 0.0136], ["Ga", 0.166, 0.666, 0.0572], ["Ga", 0.3334, 0.9991, 0.0575], ["Ga", 0.1661, 0.1657, 0.0581], ["Ga", 0.3343, 0.4995, 0.0584], ["Ga", 0.5008, 0.8348, 0.0568], ["Ga", 0.5007, 0.3339, 0.057], ["Ga", 0.6661, 0.6663, 0.056], ["Ga", 0.8329, 0.0, 0.0565], ["Ga", 0.6675, 0.1665, 0.0571], ["Ga", 0.8353, 0.5015, 0.057], ["Ga", 0.0, 0.8332, 0.0566], ["Ga", 0.9983, 0.3328, 0.0568], ["N", 0.0, 0.5, 0.0712], ["N", 0.1667, 0.8333, 0.0712], ["N", 0.0, 0.0, 0.0712], ["N", 0.1667, 0.3333, 0.0712], ["N", 0.3333, 0.6667, 0.0712], ["N", 0.3333, 0.1667, 0.0712], ["N", 0.5, 0.5, 0.0712], ["N", 0.6667, 0.8333, 0.0712], ["N", 0.5, 0.0, 0.0712], ["N", 0.6667, 0.3333, 0.0712], ["N", 0.8333, 0.6667, 0.0712], ["N", 0.8333, 0.1667, 0.0712], ["Ga", 0.0, 0.5, 0.1143], ["Ga", 0.1667, 0.8333, 0.1143], ["Ga", 0.0, 0.0, 0.1143], ["Ga", 0.1667, 0.3333, 0.1143], ["Ga", 0.3333, 0.6667, 0.1143], ["Ga", 0.3333, 0.1667, 0.1143], ["Ga", 0.5, 0.5, 0.1143], ["Ga", 0.6667, 0.8333, 0.1143], ["Ga", 0.5, 0.0, 0.1143], ["Ga", 0.6667, 0.3333, 0.1143], ["Ga", 0.8333, 0.6667, 0.1143], ["Ga", 0.8333, 0.1667, 0.1143], ["N", 0.1667, 0.6667, 0.1283], ["N", 0.3333, 1.0, 0.1283], ["N", 0.1667, 0.1667, 0.1283], ["N", 0.3333, 0.5, 0.1283], ["N", 0.5, 0.8333, 0.1283], ["N", 0.5, 0.3333, 0.1283], ["N", 0.6667, 0.6667, 0.1283], ["N", 0.8333, 1.0, 0.1283], ["N", 0.6667, 0.1667, 0.1283], ["N", 0.8333, 0.5, 0.1283], ["N", 0.0, 0.8333, 0.1283], ["N", 1.0, 0.3333, 0.1283], ["Ga", 0.1667, 0.6667, 0.1714], ["Ga", 0.3333, 1.0, 0.1714], ["Ga", 0.1667, 0.1667, 0.1714], ["Ga", 0.3333, 0.5, 0.1714], ["Ga", 0.5, 0.8333, 0.1714], ["Ga", 0.5, 0.3333, 0.1714], ["Ga", 0.6667, 0.6667, 0.1714], ["Ga", 0.8333, 1.0, 0.1714], ["Ga", 0.6667, 0.1667, 0.1714], ["Ga", 0.8333, 0.5, 0.1714], ["Ga", 0.0, 0.8333, 0.1714], ["Ga", 1.0, 0.3333, 0.1714], ["N", 0.0, 0.5, 0.1855], ["N", 0.1667, 0.8333, 0.1855], ["N", 0.0, 0.0, 0.1855], ["N", 0.1667, 0.3333, 0.1855], ["N", 0.3333, 0.6667, 0.1855], ["N", 0.3333, 0.1667, 0.1855], ["N", 0.5, 0.5, 0.1855], ["N", 0.6667, 0.8333, 0.1855], ["N", 0.5, 0.0, 0.1855], ["N", 0.6667, 0.3333, 0.1855], ["N", 0.8333, 0.6667, 0.1855], ["N", 0.8333, 0.1667, 0.1855], ["Ga", 0.0, 0.5, 0.2285], ["Ga", 0.1667, 0.8333, 0.2285], ["Ga", 0.0, 0.0, 0.2285], ["Ga", 0.1667, 0.3333, 0.2285], ["Ga", 0.3333, 0.6667, 0.2285], ["Ga", 0.3333, 0.1667, 0.2285], ["Ga", 0.5, 0.5, 0.2285], ["Ga", 0.6667, 0.8333, 0.2285], ["Ga", 0.5, 0.0, 0.2285], ["Ga", 0.6667, 0.3333, 0.2285], ["Ga", 0.8333, 0.6667, 0.2285], ["Ga", 0.8333, 0.1667, 0.2285], ["N", 0.1667, 0.6667, 0.2426], ["N", 0.3333, 1.0, 0.2426], ["N", 0.1667, 0.1667, 0.2426], ["N", 0.3333, 0.5, 0.2426], ["N", 0.5, 0.8333, 0.2426], ["N", 0.5, 0.3333, 0.2426], ["N", 0.6667, 0.6667, 0.2426], ["N", 0.8333, 1.0, 0.2426], ["N", 0.6667, 0.1667, 0.2426], ["N", 0.8333, 0.5, 0.2426], ["N", 0.0, 0.8333, 0.2426], ["N", 1.0, 0.3333, 0.2426], ["H", 0.3333, 1.0, 0.265], ["H", 0.1667, 0.1667, 0.265], ["H", 0.3333, 0.5, 0.265], ["H", 0.5, 0.8333, 0.265], ["H", 0.6667, 0.6667, 0.265], ["H", 0.6667, 0.1667, 0.265], ["H", 0.8333, 0.5, 0.265], ["H", 0.0, 0.8333, 0.265], ["H", 1.0, 0.3333, 0.265], ["O", 0.2156, 0.3189, 0.7751], ["O", 0.8245, 0.7948, 0.7199], ["O", 0.8249, 0.6537, 0.6594], ["Y", 0.2338, 0.6887, 0.9328], ["Y", 0.8837, 0.4754, 0.8059], ["O", 0.5177, 0.6123, 0.8908], ["O", 0.3086, 0.1642, 0.9618], ["Y", 0.6921, 0.0322, 0.6779], ["O", 0.4983, 0.6598, 0.7185], ["O", 0.1314, 0.9763, 0.8926], ["O", 0.1864, 0.9722, 0.8309], ["O", 0.6672, 0.4904, 0.7098], ["Y", 0.7573, 0.0611, 0.8111], ["O", 0.0338, 0.0335, 0.9597], ["O", 0.1716, 0.8185, 0.96], ["O", 0.9617, 0.64, 0.7173], ["O", 0.3553, 0.1658, 0.7853], ["O", 0.3069, 0.6769, 0.6562], ["O", 0.1831, 0.3545, 0.6573], ["Y", 0.5354, 0.3459, 0.8067], ["O", 0.1821, 0.3178, 0.9627], ["Y", 0.9279, 0.9897, 0.8772], ["Y", 0.3335, 0.0964, 0.8683], ["O", 0.7081, 0.4589, 0.8386], ["O", 0.2075, 0.5206, 0.7288], ["Y", 0.8555, 0.9788, 0.7452], ["Y", 0.1324, 0.6681, 0.7451], ["O", 0.9121, 0.7793, 0.8505], ["O", 0.4878, 0.5048, 0.6604], ["Be", 0.1756, 0.1715, 0.9595], ["Y", 0.4778, 0.8289, 0.7492], ["O", 0.6709, 0.9923, 0.7256], ["Y", 0.2481, 0.6245, 0.812], ["O", 0.4639, 0.4767, 0.9569], ["Y", 0.7042, 0.6252, 0.8657], ["O", 0.1657, 0.8154, 0.6578], ["Y", 0.6671, 0.1896, 0.747], ["O", 0.319, 0.1556, 0.6593], ["Y", 0.0279, 0.8576, 0.9331], ["O", 0.5077, 0.0083, 0.6573], ["O", 0.3316, 0.6201, 0.9646], ["Y", 0.0083, 0.3013, 0.9325], ["Y", 0.0339, 0.328, 0.7478], ["O", 0.0337, 0.1539, 0.7228], ["Y", 0.9287, 0.8497, 0.8055], ["O", 0.3191, 0.8181, 0.7195], ["Y", 0.0089, 0.3653, 0.8613], ["O", 0.8543, 0.3244, 0.7217], ["O", 0.5838, 0.5449, 0.7816], ["Y", 0.3961, 0.496, 0.7529], ["O", 0.0517, 0.0157, 0.7747], ["O", 0.4301, 0.824, 0.9101], ["O", 0.9319, 0.6737, 0.7833], ["Be", 0.3112, 0.4797, 0.9502], ["O", 0.6642, 0.8422, 0.6579], ["O", 0.8243, 0.1526, 0.9569], ["O", 0.4864, 0.1569, 0.7179], ["Y", 0.3118, 0.5283, 0.6862], ["Y", 0.8572, 0.5065, 0.9298], ["Y", 0.9943, 0.8153, 0.687], ["O", 0.1679, 0.9982, 0.708], ["O", 0.3292, 0.335, 0.7144], ["Y", 0.5078, 0.2442, 0.9402], ["O", 0.6509, 0.8382, 0.9577], ["O", 0.5083, 0.1499, 0.8992], ["O", 0.2764, 0.7919, 0.7796], ["O", 0.0563, 0.2237, 0.8897], ["Y", 0.8462, 0.4555, 0.6863], ["O", 0.7098, 0.9791, 0.8823], ["Y", 0.6256, 0.9922, 0.9305], ["O", 0.2275, 0.4663, 0.8455], ["Y", 0.1727, 0.1739, 0.8119], ["O", 0.8698, 0.1835, 0.6569], ["O", 0.9863, 0.9718, 0.6574], ["O", 0.6694, 0.4557, 0.9024], ["Y", 0.2303, 0.1428, 0.7443], ["Be", 0.5926, 0.695, 0.7983], ["Y", 0.6594, 0.679, 0.6854], ["O", 0.8356, 0.673, 0.9576], ["O", 0.8782, 0.3531, 0.8993], ["Y", 0.6811, 0.29, 0.8695], ["O", 0.6647, 0.3283, 0.6586], ["Y", 0.3708, 0.9818, 0.8051], ["O", 0.2322, 0.4807, 0.9183], ["Y", 0.0999, 0.7709, 0.8616], ["O", 0.3435, 0.2795, 0.8489], ["O", 0.5119, 0.0557, 0.9602], ["Y", 0.1245, 0.1625, 0.6791], ["Y", 0.7688, 0.6001, 0.749], ["O", 0.6998, 0.3641, 0.9619], ["O", 0.8561, 0.1605, 0.7725], ["O", 0.5664, 0.0145, 0.783], ["Y", 0.6419, 0.664, 0.9341], ["O", 0.0509, 0.6853, 0.9069], ["O", 0.7003, 0.3684, 0.7759], ["Y", 0.3449, 0.9768, 0.6884], ["O", 0.3357, 0.8154, 0.8434], ["O", 0.0176, 0.4893, 0.9575], ["Be", 0.1664, 0.674, 0.6584], ["O", 0.5121, 0.1574, 0.8366], ["Y", 0.4943, 0.3213, 0.6862], ["Y", 0.5097, 0.7969, 0.8686], ["O", 0.9506, 0.0577, 0.8306], ["O", 0.4403, 0.6701, 0.7849], ["O", 0.0433, 0.5701, 0.8417], ["O", 0.7385, 0.8421, 0.7845], ["O", 0.0653, 0.4975, 0.7813], ["O", 0.8253, 0.2667, 0.8344], ["Y", 0.316, 0.4199, 0.8809], ["O", 0.6076, 0.7133, 0.834], ["O", 0.8228, 0.7929, 0.9049], ["O", 0.0274, 0.5352, 0.6569]]}, "structure_after_r2scan": {"lattice_angstrom": [[9.567, 5.524, 0.0], [-9.567, 5.524, 0.0], [0.0, 0.0, 45.459]], "sites_fractional": [["Ga", 0.0007, 0.5007, 0.616], ["Ga", 0.166, 0.836, 0.6158], ["Ga", 0.9943, 0.9952, 0.6173], ["Ga", 0.1675, 0.3382, 0.6172], ["Ga", 0.3352, 0.6706, 0.6156], ["Ga", 0.3311, 0.1656, 0.6182], ["Ga", 0.4977, 0.5001, 0.6186], ["Ga", 0.6674, 0.8354, 0.6172], ["Ga", 0.5013, 0.0018, 0.6165], ["Ga", 0.6658, 0.3309, 0.6177], ["Ga", 0.8317, 0.6633, 0.6184], ["Ga", 0.8395, 0.1726, 0.6172], ["N", 0.167, 0.6696, 0.6021], ["N", 0.3333, 0.0015, 0.6031], ["N", 0.1639, 0.1663, 0.6041], ["N", 0.3353, 0.5031, 0.603], ["N", 0.5015, 0.8352, 0.6026], ["N", 0.4982, 0.3336, 0.6042], ["N", 0.6659, 0.6661, 0.6042], ["N", 0.833, 0.0012, 0.6029], ["N", 0.6688, 0.1676, 0.6028], ["N", 0.8324, 0.4988, 0.6033], ["N", 0.9973, 0.8305, 0.6031], ["N", 0.0034, 0.3377, 0.6023], ["Ga", 0.1666, 0.667, 0.5596], ["Ga", 0.3336, 0.0006, 0.5601], ["Ga", 0.1662, 0.1665, 0.5608], ["Ga", 0.3339, 0.5002, 0.5602], ["Ga", 0.5006, 0.8338, 0.5599], ["Ga", 0.4998, 0.3335, 0.5608], ["Ga", 0.6665, 0.6664, 0.5608], ["Ga", 0.8333, 0.0003, 0.5602], ["Ga", 0.6674, 0.1671, 0.5602], ["Ga", 0.833, 0.4999, 0.5604], ["Ga", 0.9991, 0.8327, 0.5602], ["Ga", 0.0005, 0.3338, 0.5598], ["N", 0.0, 0.5, 0.546], ["N", 0.1667, 0.8333, 0.546], ["N", 0.0, 0.0, 0.546], ["N", 0.1667, 0.3333, 0.546], ["N", 0.3333, 0.6667, 0.546], ["N", 0.3333, 0.1667, 0.546], ["N", 0.5, 0.5, 0.546], ["N", 0.6667, 0.8333, 0.546], ["N", 0.5, 0.0, 0.546], ["N", 0.6667, 0.3333, 0.546], ["N", 0.8333, 0.6667, 0.546], ["N", 0.8333, 0.1667, 0.546], ["Ga", 0.0, 0.5, 0.5029], ["Ga", 0.1667, 0.8333, 0.5029], ["Ga", 0.0, 0.0, 0.5029], ["Ga", 0.1667, 0.3333, 0.5029], ["Ga", 0.3333, 0.6667, 0.5029], ["Ga", 0.3333, 0.1667, 0.5029], ["Ga", 0.5, 0.5, 0.5029], ["Ga", 0.6667, 0.8333, 0.5029], ["Ga", 0.5, 0.0, 0.5029], ["Ga", 0.6667, 0.3333, 0.5029], ["Ga", 0.8333, 0.6667, 0.5029], ["Ga", 0.8333, 0.1667, 0.5029], ["N", 0.1667, 0.6667, 0.4889], ["N", 0.3333, 1.0, 0.4889], ["N", 0.1667, 0.1667, 0.4889], ["N", 0.3333, 0.5, 0.4889], ["N", 0.5, 0.8333, 0.4889], ["N", 0.5, 0.3333, 0.4889], ["N", 0.6667, 0.6667, 0.4889], ["N", 0.8333, 1.0, 0.4889], ["N", 0.6667, 0.1667, 0.4889], ["N", 0.8333, 0.5, 0.4889], ["N", 0.0, 0.8333, 0.4889], ["N", 1.0, 0.3333, 0.4889], ["Ga", 0.1667, 0.6667, 0.4458], ["Ga", 0.3333, 1.0, 0.4458], ["Ga", 0.1667, 0.1667, 0.4458], ["Ga", 0.3333, 0.5, 0.4458], ["Ga", 0.5, 0.8333, 0.4458], ["Ga", 0.5, 0.3333, 0.4458], ["Ga", 0.6667, 0.6667, 0.4458], ["Ga", 0.8333, 1.0, 0.4458], ["Ga", 0.6667, 0.1667, 0.4458], ["Ga", 0.8333, 0.5, 0.4458], ["Ga", 0.0, 0.8333, 0.4458], ["Ga", 1.0, 0.3333, 0.4458], ["N", 0.0, 0.5, 0.4317], ["N", 0.1667, 0.8333, 0.4317], ["N", 0.0, 0.0, 0.4317], ["N", 0.1667, 0.3333, 0.4317], ["N", 0.3333, 0.6667, 0.4317], ["N", 0.3333, 0.1667, 0.4317], ["N", 0.5, 0.5, 0.4317], ["N", 0.6667, 0.8333, 0.4317], ["N", 0.5, 0.0, 0.4317], ["N", 0.6667, 0.3333, 0.4317], ["N", 0.8333, 0.6667, 0.4317], ["N", 0.8333, 0.1667, 0.4317], ["Ga", 0.0, 0.5, 0.3887], ["Ga", 0.1667, 0.8333, 0.3887], ["Ga", 0.0, 0.0, 0.3887], ["Ga", 0.1667, 0.3333, 0.3887], ["Ga", 0.3333, 0.6667, 0.3887], ["Ga", 0.3333, 0.1667, 0.3887], ["Ga", 0.5, 0.5, 0.3887], ["Ga", 0.6667, 0.8333, 0.3887], ["Ga", 0.5, 0.0, 0.3887], ["Ga", 0.6667, 0.3333, 0.3887], ["Ga", 0.8333, 0.6667, 0.3887], ["Ga", 0.8333, 0.1667, 0.3887], ["N", 0.1667, 0.6667, 0.3746], ["N", 0.3333, 1.0, 0.3746], ["N", 0.1667, 0.1667, 0.3746], ["N", 0.3333, 0.5, 0.3746], ["N", 0.5, 0.8333, 0.3746], ["N", 0.5, 0.3333, 0.3746], ["N", 0.6667, 0.6667, 0.3746], ["N", 0.8333, 1.0, 0.3746], ["N", 0.6667, 0.1667, 0.3746], ["N", 0.8333, 0.5, 0.3746], ["N", 0.0, 0.8333, 0.3746], ["N", 1.0, 0.3333, 0.3746], ["H", 0.3333, 1.0, 0.3522], ["H", 0.1667, 0.1667, 0.3522], ["H", 0.3333, 0.5, 0.3522], ["H", 0.5, 0.8333, 0.3522], ["H", 0.6667, 0.6667, 0.3522], ["H", 0.6667, 0.1667, 0.3522], ["H", 0.8333, 0.5, 0.3522], ["H", 0.0, 0.8333, 0.3522], ["H", 1.0, 0.3333, 0.3522], ["Ga", 0.005, 0.4995, 0.9984], ["Ga", 0.1689, 0.8311, 0.9998], ["Ga", 0.9977, 0.9996, 0.0002], ["Ga", 0.1668, 0.3329, 0.0039], ["Ga", 0.3356, 0.6634, 0.0029], ["Ga", 0.3315, 0.1629, 0.0023], ["Ga", 0.4929, 0.4929, 0.9983], ["Ga", 0.6628, 0.835, 0.9982], ["Ga", 0.5002, 0.0072, 0.9992], ["Ga", 0.6762, 0.3374, 0.0015], ["Ga", 0.8337, 0.6661, 0.9988], ["Ga", 0.8291, 0.1625, 0.9974], ["N", 0.1673, 0.6643, 0.0145], ["N", 0.332, 0.998, 0.0147], ["N", 0.165, 0.1639, 0.0156], ["N", 0.3349, 0.4957, 0.0164], ["N", 0.5, 0.8381, 0.0136], ["N", 0.5023, 0.3321, 0.0135], ["N", 0.6628, 0.6642, 0.0117], ["N", 0.831, 0.9979, 0.0132], ["N", 0.6699, 0.168, 0.0145], ["N", 0.8417, 0.5056, 0.0141], ["N", 1.0, 0.8332, 0.0132], ["N", 0.9965, 0.3296, 0.0135], ["Ga", 0.166, 0.666, 0.0571], ["Ga", 0.3334, 0.9992, 0.0573], ["Ga", 0.1662, 0.1658, 0.058], ["Ga", 0.3343, 0.4995, 0.0583], ["Ga", 0.5007, 0.835, 0.0567], ["Ga", 0.5006, 0.3339, 0.0569], ["Ga", 0.666, 0.6664, 0.0559], ["Ga", 0.8328, 0.0001, 0.0564], ["Ga", 0.6674, 0.1665, 0.057], ["Ga", 0.8353, 0.5015, 0.0569], ["Ga", 0.0, 0.8333, 0.0565], ["Ga", 0.9982, 0.3327, 0.0568], ["N", 0.0, 0.5, 0.0712], ["N", 0.1667, 0.8333, 0.0712], ["N", 0.0, 0.0, 0.0712], ["N", 0.1667, 0.3333, 0.0712], ["N", 0.3333, 0.6667, 0.0712], ["N", 0.3333, 0.1667, 0.0712], ["N", 0.5, 0.5, 0.0712], ["N", 0.6667, 0.8333, 0.0712], ["N", 0.5, 0.0, 0.0712], ["N", 0.6667, 0.3333, 0.0712], ["N", 0.8333, 0.6667, 0.0712], ["N", 0.8333, 0.1667, 0.0712], ["Ga", 0.0, 0.5, 0.1143], ["Ga", 0.1667, 0.8333, 0.1143], ["Ga", 0.0, 0.0, 0.1143], ["Ga", 0.1667, 0.3333, 0.1143], ["Ga", 0.3333, 0.6667, 0.1143], ["Ga", 0.3333, 0.1667, 0.1143], ["Ga", 0.5, 0.5, 0.1143], ["Ga", 0.6667, 0.8333, 0.1143], ["Ga", 0.5, 0.0, 0.1143], ["Ga", 0.6667, 0.3333, 0.1143], ["Ga", 0.8333, 0.6667, 0.1143], ["Ga", 0.8333, 0.1667, 0.1143], ["N", 0.1667, 0.6667, 0.1283], ["N", 0.3333, 1.0, 0.1283], ["N", 0.1667, 0.1667, 0.1283], ["N", 0.3333, 0.5, 0.1283], ["N", 0.5, 0.8333, 0.1283], ["N", 0.5, 0.3333, 0.1283], ["N", 0.6667, 0.6667, 0.1283], ["N", 0.8333, 1.0, 0.1283], ["N", 0.6667, 0.1667, 0.1283], ["N", 0.8333, 0.5, 0.1283], ["N", 0.0, 0.8333, 0.1283], ["N", 1.0, 0.3333, 0.1283], ["Ga", 0.1667, 0.6667, 0.1714], ["Ga", 0.3333, 1.0, 0.1714], ["Ga", 0.1667, 0.1667, 0.1714], ["Ga", 0.3333, 0.5, 0.1714], ["Ga", 0.5, 0.8333, 0.1714], ["Ga", 0.5, 0.3333, 0.1714], ["Ga", 0.6667, 0.6667, 0.1714], ["Ga", 0.8333, 1.0, 0.1714], ["Ga", 0.6667, 0.1667, 0.1714], ["Ga", 0.8333, 0.5, 0.1714], ["Ga", 0.0, 0.8333, 0.1714], ["Ga", 1.0, 0.3333, 0.1714], ["N", 0.0, 0.5, 0.1855], ["N", 0.1667, 0.8333, 0.1855], ["N", 0.0, 0.0, 0.1855], ["N", 0.1667, 0.3333, 0.1855], ["N", 0.3333, 0.6667, 0.1855], ["N", 0.3333, 0.1667, 0.1855], ["N", 0.5, 0.5, 0.1855], ["N", 0.6667, 0.8333, 0.1855], ["N", 0.5, 0.0, 0.1855], ["N", 0.6667, 0.3333, 0.1855], ["N", 0.8333, 0.6667, 0.1855], ["N", 0.8333, 0.1667, 0.1855], ["Ga", 0.0, 0.5, 0.2285], ["Ga", 0.1667, 0.8333, 0.2285], ["Ga", 0.0, 0.0, 0.2285], ["Ga", 0.1667, 0.3333, 0.2285], ["Ga", 0.3333, 0.6667, 0.2285], ["Ga", 0.3333, 0.1667, 0.2285], ["Ga", 0.5, 0.5, 0.2285], ["Ga", 0.6667, 0.8333, 0.2285], ["Ga", 0.5, 0.0, 0.2285], ["Ga", 0.6667, 0.3333, 0.2285], ["Ga", 0.8333, 0.6667, 0.2285], ["Ga", 0.8333, 0.1667, 0.2285], ["N", 0.1667, 0.6667, 0.2426], ["N", 0.3333, 1.0, 0.2426], ["N", 0.1667, 0.1667, 0.2426], ["N", 0.3333, 0.5, 0.2426], ["N", 0.5, 0.8333, 0.2426], ["N", 0.5, 0.3333, 0.2426], ["N", 0.6667, 0.6667, 0.2426], ["N", 0.8333, 1.0, 0.2426], ["N", 0.6667, 0.1667, 0.2426], ["N", 0.8333, 0.5, 0.2426], ["N", 0.0, 0.8333, 0.2426], ["N", 1.0, 0.3333, 0.2426], ["H", 0.3333, 1.0, 0.265], ["H", 0.1667, 0.1667, 0.265], ["H", 0.3333, 0.5, 0.265], ["H", 0.5, 0.8333, 0.265], ["H", 0.6667, 0.6667, 0.265], ["H", 0.6667, 0.1667, 0.265], ["H", 0.8333, 0.5, 0.265], ["H", 0.0, 0.8333, 0.265], ["H", 1.0, 0.3333, 0.265], ["O", 0.2126, 0.3118, 0.7755], ["O", 0.8241, 0.7918, 0.72], ["O", 0.8264, 0.6554, 0.6592], ["Y", 0.2311, 0.6863, 0.9324], ["Y", 0.8835, 0.4751, 0.8061], ["O", 0.518, 0.6087, 0.891], ["O", 0.309, 0.1658, 0.9612], ["Y", 0.6889, 0.0295, 0.6783], ["O", 0.4976, 0.6536, 0.7187], ["O", 0.1313, 0.9748, 0.8924], ["O", 0.1895, 0.9721, 0.8314], ["O", 0.6697, 0.4883, 0.709], ["Y", 0.756, 0.0617, 0.8118], ["O", 0.0336, 0.0335, 0.9595], ["O", 0.1703, 0.8168, 0.9598], ["O", 0.9628, 0.637, 0.7171], ["O", 0.3542, 0.1619, 0.7852], ["O", 0.3062, 0.6736, 0.656], ["O", 0.1818, 0.3507, 0.6575], ["Y", 0.5355, 0.3438, 0.8066], ["O", 0.1811, 0.3177, 0.9626], ["Y", 0.926, 0.9878, 0.8773], ["Y", 0.3354, 0.0939, 0.8686], ["O", 0.7077, 0.4566, 0.8385], ["O", 0.2082, 0.5156, 0.7291], ["Y", 0.8525, 0.975, 0.7453], ["Y", 0.134, 0.6642, 0.7446], ["O", 0.9113, 0.7776, 0.8508], ["O", 0.4874, 0.5025, 0.6602], ["Be", 0.1749, 0.1718, 0.9596], ["Y", 0.4791, 0.8259, 0.75], ["O", 0.6703, 0.9883, 0.726], ["Y", 0.2468, 0.624, 0.8121], ["O", 0.4622, 0.4785, 0.9567], ["Y", 0.7034, 0.6215, 0.8662], ["O", 0.1658, 0.8137, 0.6577], ["Y", 0.6696, 0.1866, 0.7473], ["O", 0.3216, 0.1537, 0.6591], ["Y", 0.0275, 0.8564, 0.9329], ["O", 0.5064, 0.0041, 0.6567], ["O", 0.329, 0.6201, 0.9644], ["Y", 0.0064, 0.2998, 0.9325], ["Y", 0.0325, 0.3242, 0.7484], ["O", 0.0325, 0.1492, 0.7232], ["Y", 0.9136, 0.8418, 0.8058], ["O", 0.3213, 0.8126, 0.7191], ["Y", 0.0129, 0.3701, 0.862], ["O", 0.8565, 0.3227, 0.7221], ["O", 0.5827, 0.5423, 0.7811], ["Y", 0.3932, 0.4908, 0.753], ["O", 0.0459, 0.0081, 0.7754], ["O", 0.4284, 0.8195, 0.9097], ["O", 0.9263, 0.6712, 0.7837], ["Be", 0.3098, 0.4801, 0.9503], ["O", 0.6657, 0.8415, 0.658], ["O", 0.8218, 0.1518, 0.9566], ["O", 0.499, 0.1536, 0.7159], ["Y", 0.3119, 0.5259, 0.6863], ["Y", 0.8556, 0.5055, 0.9299], ["Y", 0.9944, 0.8138, 0.6874], ["O", 0.1712, 0.9962, 0.7082], ["O", 0.3282, 0.3283, 0.7144], ["Y", 0.5077, 0.2414, 0.9396], ["O", 0.6495, 0.8397, 0.9575], ["O", 0.512, 0.1436, 0.8992], ["O", 0.2779, 0.7906, 0.7792], ["O", 0.0561, 0.2231, 0.8895], ["Y", 0.8465, 0.4507, 0.6862], ["O", 0.7062, 0.9731, 0.8811], ["Y", 0.6218, 0.9916, 0.9295], ["O", 0.2359, 0.4767, 0.8477], ["Y", 0.1699, 0.1643, 0.8125], ["O", 0.8596, 0.1866, 0.6569], ["O", 0.9909, 0.9745, 0.6576], ["O", 0.6668, 0.4486, 0.9021], ["Y", 0.224, 0.1371, 0.7452], ["Be", 0.588, 0.6885, 0.7981], ["Y", 0.6592, 0.6762, 0.6854], ["O", 0.8348, 0.6729, 0.9575], ["O", 0.8793, 0.3532, 0.8994], ["Y", 0.6824, 0.2878, 0.8695], ["O", 0.6655, 0.3312, 0.6579], ["Y", 0.3715, 0.9798, 0.8053], ["O", 0.2303, 0.4797, 0.9182], ["Y", 0.0987, 0.7714, 0.8616], ["O", 0.3399, 0.2747, 0.8494], ["O", 0.5098, 0.0533, 0.9599], ["Y", 0.1317, 0.1622, 0.68], ["Y", 0.7681, 0.5952, 0.7487], ["O", 0.6971, 0.363, 0.9616], ["O", 0.8541, 0.1575, 0.7727], ["O", 0.5666, 0.0132, 0.7832], ["Y", 0.6414, 0.666, 0.9344], ["O", 0.0479, 0.6835, 0.9066], ["O", 0.6998, 0.3664, 0.7758], ["Y", 0.3461, 0.973, 0.6884], ["O", 0.338, 0.8153, 0.8427], ["O", 0.0159, 0.4882, 0.9573], ["Be", 0.1664, 0.6724, 0.6581], ["O", 0.5131, 0.1573, 0.8364], ["Y", 0.4963, 0.3182, 0.6863], ["Y", 0.506, 0.789, 0.8683], ["O", 0.9461, 0.0508, 0.8304], ["O", 0.4364, 0.6637, 0.7851], ["O", 0.0448, 0.5714, 0.8412], ["O", 0.7294, 0.8395, 0.7839], ["O", 0.0648, 0.4962, 0.7812], ["O", 0.8297, 0.2688, 0.8346], ["Y", 0.3159, 0.415, 0.882], ["O", 0.6109, 0.7077, 0.8336], ["O", 0.822, 0.7905, 0.9049], ["O", 0.0273, 0.5343, 0.6566]]}, "definitions": "The barrier for holes is the channel's valence edge less the insulator's, and that for electrons is the insulator's conduction edge less the channel's. By our own rule, the glass's valence edge passes over one filled level for every 20 anions, which in oxides usually puts it 0.2 to 0.7 eV under the highest, and with nitrogen can put it further. Its conduction edge passes over up to as many empty levels that are spread over fewer than ten atoms.", "run_times": ["r²SCAN and HSE06 on the channel's crystal (4 atoms): 11 s on 16 vCPUs (Intel Xeon).", "melt, quench and vibrations of the glass with PET-MAD, 6 runs (98 atoms): 965 to 1,027 s each on 4 vCPUs (Intel Xeon).", "r²SCAN relaxation of the glass in the DFT code, 6 runs (98 atoms): 163 to 1,321 s each on 16 vCPUs (AMD EPYC, Intel Xeon).", "levels of the glass in the DFT code, once with HSE06 and twice with dielectric-dependent PBE0, 6 runs (98 atoms): 182 to 1,162 s each on 16 vCPUs (AMD EPYC, Intel Xeon).", "melt and quench of the insulator on the channel with PET-MAD, 10 runs (280 atoms): 864 to 1,283 s each on 16 vCPUs (AMD EPYC, Intel Xeon).", "r²SCAN relaxation of the stack in the DFT code, 10 runs (370 atoms): 314 to 1,028 s each on 16 vCPUs (AMD EPYC, Intel Xeon)."]}